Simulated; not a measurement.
{"formula": "Ba4ZrO6", "space_group": "R-3c", "property": "effective masses", "method": {"name": "r²SCAN without spin–orbit coupling or phonons, as the bare bands' conductivity masses, averaged over each edge's carriers at 300 K", "program": "The DFT code and BoltzTraP2 26.3.1", "known_error": "We have no test on bands as narrow as its electrons', whose masses depend strongly on the functional, and whose real carriers often hop as small polarons, while in our tests the holes' masses of nine semiconductors were 13% off HSE06's."}, "notes": ["A carrier's mass is the harmonic mean over directions.", "The distance to the next band is the least at one k-point, among the states within 0.1 eV of the edge.", "The remaining notes are on the crystal's structure and ground state.", "The gap in r²SCAN is typically 20 to 30% too narrow, by our tests."], "values": {"electron_mass_mₑ": 5.7, "electron_masses_by_direction_mₑ": {"in the ab plane": 5.1, "along c": 7.4}, "electron_density_of_states_mass_mₑ": 7.8, "effective_density_of_conduction_states_at_300_K_per_cm3": 5.5e+20, "conduction_bottom_at": "Γ", "distance_to_the_next_conduction_band_eV": 0.07, "hole_mass_mₑ": 1.6, "hole_masses_by_direction_mₑ": {"in the ab plane": 3.2, "along c": 0.77}, "hole_density_of_states_mass_mₑ": 1.6, "effective_density_of_valence_states_at_300_K_per_cm3": 5.1e+19, "valence_top_at": "Γ", "distance_to_the_next_valence_band_eV": 0.09}, "structure": {"cell": {"a": 10.412, "c": 12.926}, "sites": [["Ba", "6a", 0, 0, 0.25], ["Ba", "18e", 0.3611, 0, 0.25], ["Zr", "6b", 0, 0, 0], ["O", "36f", 0.0234, 0.1772, 0.4036]], "relaxed_in": "r²SCAN", "starting_structure": "a calculated one from the Materials Project"}, "ground_state": {"method": "r²SCAN", "program": "dft", "energy_above_hull_meV_per_atom": 53, "magnetic_order": "none"}, "run_times": {"this_property": ["r²SCAN single point with band energies, 6 runs (22 atoms, 3×3×3 k-mesh): from 7 s (bands at 22 k-points) to 61 s (bands at 320 k-points) on 16 vCPUs, summing to 3.6 min.", "BoltzTraP2, band interpolation and Boltzmann transport (22 atoms, 12 bands, 404 irreducible k-points): 11 s on 4 vCPUs (AMD EPYC).", "Together these used 58 vCPU-minutes."]}}